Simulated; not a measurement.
{"formula": "Sr2Zn3AlSi4", "space_group": "P-4m2", "property": "plasma frequency and Fermi velocity", "method": {"name": "r²SCAN", "program": "The DFT code and BoltzTraP2 26.3.1", "known_error": "In our tests on 28 metals, its plasma frequencies missed the measured ones by 13% in the median and were mostly too high, most of all in the magnets Fe and FeSn, at 1.7 and 2.6 times the measured."}, "notes": ["BoltzTraP2 interpolated the bands from 12870 irreducible k-points. The sums over the Fermi surface are at 300 K, without spin–orbit coupling. The plasma frequency is Drude's, unscreened. All electrons are taken to have one mean free path λ, which isn't calculated. Correlations that make electrons heavier are left out."], "values": {"plasma_frequency_eV": 4.79, "rms_fermi_velocity_1e5_m_per_s": 9.86, "resistivity_times_mean_free_path_1e-16_ohm_m2": 23.6, "lowest_plasma_frequency_eV": 1.12, "highest_plasma_frequency_eV": 5.81, "resistivity_times_mean_free_path_along_best_axis_1e-16_ohm_m2": 16.4, "resistivity_times_mean_free_path_along_worst_axis_1e-16_ohm_m2": 202}, "structure": {"cell": {"a": 4.326, "c": 10.374}, "sites": [["Sr", "2g", 0, 0.5, 0.2567], ["Zn", "1a", 0, 0, 0], ["Zn", "2g", 0, 0.5, 0.6283], ["Al", "1b", 0.5, 0.5, 0], ["Si", "1c", 0.5, 0.5, 0.5], ["Si", "1d", 0, 0, 0.5], ["Si", "2g", 0, 0.5, 0.8665]], "relaxed_in": "r²SCAN", "starting_structure": "a calculated one from the Alexandria database"}, "ground_state": {"method": "r²SCAN", "program": "dft", "energy_above_hull_meV_per_atom": 48, "magnetic_order": "none"}, "notes_on_the_results": {"notes": ["The plasma frequency is 5.81 eV in the ab plane and 1.12 along c, with a root mean square of 4.79. On their own k-mesh, these sums have 0.18 states per eV and atom at the Fermi level.", "The resistivity times λ is 16.4 × 10⁻¹⁶ Ω m² in the ab plane and 202 along c, with a harmonic mean of 23.6."]}, "run_times": {"this_property": ["r²SCAN single point with band energies (10 atoms, 256 k-points, bands at 50 k-points): 16 s on 4 vCPUs (AMD EPYC).", "r²SCAN single point with band energies, 17 runs (10 atoms, 256 k-points): from 12 s (bands at 115 k-points) to 67 s (bands at 2,574 k-points) on 16 vCPUs (AMD EPYC), summing to 9.8 min.", "BoltzTraP2, band interpolation and Boltzmann transport, 5 runs (10 atoms, 5 bands): from 7 s (50 irreducible k-points) to 23 s (1,768 irreducible k-points) on 4 vCPUs (AMD EPYC), summing to 56 s.", "BoltzTraP2, band interpolation and Boltzmann transport, 2 runs (10 atoms, 5 bands): 1.8 min (4,720 irreducible k-points) and 16 min (12,870 irreducible k-points) on 32 vCPUs.", "Together these used 12 vCPU-hours."]}}